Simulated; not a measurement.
{"formula": "Ba5Ta4O15", "space_group": "P-3m1", "property": "thermal expansion", "method": {"name": "the quasi-harmonic approximation to first order (Grüneisen's relation), by finite displacements in r²SCAN", "program": "The DFT code for the forces and stresses, with our own scripts for the phonons and their sums", "known_error": "In our test of r²SCAN on 31 insulators without moments, mostly simple and all bonded in three dimensions, the mean coefficient near 300 K was typically 9% from the measured one, and nine in ten were within 20%, while the seven whose axes were compared, all uniaxial, were typically 1 × 10⁻⁶/K off along an axis and 4 at worst, which a crystal that expands more may exceed."}, "notes": ["The phonons are frozen waves at 2 special wavevectors, in supercells of up to 48 atoms, with the crystal pulled and pushed by up to 0.8%.", "The modes and the stiffness are kept as at 0 K, so above 300 K a real crystal's coefficient usually rises further than these do.", "The full quasi-harmonic approximation, which lets the crystal soften as it swells, tends to overshoot in insulators. Here the full approximation takes each frequency as a straight line in the strain. In our test on seven cubic crystals, a fifth to a third of its rise over the first-order value came from that simplification.", "The listed modes are at the volume of 0 K, and their Grüneisen parameters are for pressure from all sides. A single mode's is less sure than a group's, above all at a low frequency.", "Left out are defects, melting and other changes of phase, and any anharmonicity beyond the modes' shift with strain.", "A mean coefficient is over the directions, and at one temperature unless a range is named. The bulk moduli are Reuss's bound. Those at 0 and 300 K are the static lattice's at those temperatures' volumes, so they have only the softening that comes from swelling. The modes are grouped by frequency, and their Grüneisen parameters are weighted by heat capacity. Those, the thermal pressures and any compliances are at the volume of 0 K with zero-point motion, and the mean coefficient is the thermal pressure over three times the modulus there.", "The values leave out spin–orbit coupling.", "The remaining notes are on the crystal's structure and ground state.", "In a wide-gap oxide of Ti, V, Nb, Ta, Mo or W, the gap in r²SCAN is typically 0 to 15% below the measured edge of absorption, by our tests.", "With spin–orbit coupling a gap in r²SCAN is usually too narrow, so it needn't be nearer the real one than the gap without."], "values": {"mean_linear_expansion_at_300_K_1e-6_per_K": 10.8, "expansion_by_axis_at_300_K_1e-6_per_K": {"a": 10.1, "b": 10.1, "c": 12.1}, "thermal_pressure_by_axis_at_300_K_MPa_per_K": {"a": 4.2, "b": 4.2, "c": 3.7}, "compliances_at_0_K_per_TPa": {"S11 + S12": 3.63, "S13": -1.36, "S33": 6.28}, "mean_linear_expansion_by_temperature_1e-6_per_K": {"100 K": 7.3, "200 K": 9.7, "300 K": 10.8, "400 K": 11.3, "500 K": 11.6, "700 K": 11.9, "1000 K": 12.0, "1300 K": 12.1}, "mean_linear_expansion_from_300_to_1000_K_1e-6_per_K": 11.7, "fully_quasi_harmonic_expansion_at_300_K_1e-6_per_K": 11.6, "mean_gruneisen_parameter_at_300_K": 1.72, "mean_frequency_by_third_of_the_modes_cm-1": {"lowest": 105, "middle": 251, "highest": 565}, "gruneisen_parameter_by_third_of_the_modes": {"lowest": 2.7, "middle": 1.2, "highest": 0.9}, "part_of_mean_expansion_by_third_of_the_modes_1e-6_per_K": {"lowest": 6.8, "middle": 2.7, "highest": 1.3}, "thermal_pressure_at_300_K_MPa_per_K": 4.0, "zero_point_swelling_percent_of_volume": 0.57, "volume_at_300_K_Å3_per_atom": 14.56, "density_at_300_K_g_per_cm3": 7.84, "static_bulk_modulus_GPa": 126, "bulk_modulus_at_0_K_GPa": 123, "bulk_modulus_at_300_K_GPa": 120, "heat_capacity_at_constant_pressure_at_300_K_J_per_K_mol_atoms": 20.5, "specific_heat_at_300_K_J_per_g_K": 0.299, "calculated_wavevectors": [{"at": "A", "percent_of_zone": 25.0, "modes_as_cm-1_and_gruneisen_parameter": [[31, 4.1], [31, 4.1], [41, 3.6], [41, 3.6], [56, 2.3], [82, 5.3], [83, 1.4], [91, 3.9], [91, 3.9], [97, 2.6], [97, 2.6], [97, 3.6], [107, 3.4], [107, 3.4], [114, 4.1], [116, 1.8], [117, 1.6], [123, 1.8], [133, 3.1], [133, 3.1], [136, 2.3], [136, 2.3], [140, 2.2], [140, 2.2], [150, 1.1], [150, 1.1], [153, 1.6], [157, 1.5], [157, 1.5], [178, 1.55], [180, 3.64], [180, 3.64], [193, 0.75], [211, 1.09], [226, 1.29], [226, 1.29], [244, 1.12], [244, 1.12], [246, 0.64], [270, 0.62], [270, 0.62], [275, 0.47], [275, 0.47], [284, 0.37], [329, 0.67], [329, 0.67], [344, 0.47], [344, 0.47], [390, 0.53], [390, 0.53], [408, 0.46], [418, 0.47], [420, 0.46], [420, 0.46], [426, 0.51], [433, 0.5], [436, 0.58], [503, 1.55], [503, 1.55], [553, 1.51], [553, 1.51], [554, 1.56], [554, 1.56], [684, 0.74], [684, 0.74], [685, 1.22], [691, 0.73], [691, 0.73], [763, 0.92], [803, 0.94], [859, 0.61], [863, 0.59]]}, {"at": "L", "percent_of_zone": 75.0, "modes_as_cm-1_and_gruneisen_parameter": [[64, 6.0], [67, 3.8], [69, 5.8], [71, 4.3], [83, 3.3], [86, 2.4], [88, 1.5], [93, 1.9], [94, 2.3], [94, 1.6], [98, 1.8], [100, 1.7], [102, 1.9], [102, 1.9], [119, 2.7], [120, 2.2], [122, 2.6], [131, 2.1], [135, 2.3], [137, 1.8], [144, 2.3], [149, 1.9], [154, 2.3], [154, 1.9], [157, 2.2], [159, 1.8], [175, 1.53], [187, 1.92], [189, 1.67], [200, 2.4], [205, 1.05], [216, 2.02], [220, 1.18], [230, 1.39], [248, 1.59], [250, 0.88], [266, 0.82], [266, 0.64], [282, 0.77], [295, 0.74], [296, 0.87], [304, 0.76], [317, 0.45], [320, 0.32], [330, 0.65], [347, 0.59], [348, 0.3], [350, 0.35], [364, 0.6], [370, 0.54], [375, 0.41], [396, 0.32], [400, 0.6], [405, 0.42], [434, 0.76], [437, 0.7], [455, 0.54], [465, 1.84], [487, 1.69], [491, 1.6], [548, 1.53], [559, 1.58], [597, 1.24], [607, 1.26], [684, 0.75], [691, 0.73], [741, 0.7], [767, 1.01], [778, 0.68], [788, 1.01], [845, 0.6], [846, 0.6]]}]}, "measured": ["Measured: volume 14.23 Å³/atom (diffraction).", "Measured: volume 14.29 Å³/atom (298 K, diffraction)."], "structure": {"cell": {"a": 5.8, "c": 11.85}, "sites": [["Ba", "1a", 0, 0, 0], ["Ba", "2d", "1/3", "2/3", 0.2114], ["Ba", "2d", "1/3", "2/3", 0.5681], ["Ta", "2c", 0, 0, 0.3137], ["Ta", "2d", "1/3", "2/3", 0.8962], ["O", "3e", 0.5, 0, 0], ["O", "6i", 0.1633, 0.8367, 0.3859], ["O", "6i", 0.1689, 0.8311, 0.8093]], "relaxed_in": "r²SCAN", "starting_structure": "a measured one from the Crystallography Open Database"}, "ground_state": {"method": "r²SCAN", "program": "dft", "energy_above_hull_meV_per_atom": 0, "magnetic_order": "none"}, "notes_on_the_results": {"notes": ["As a check, a set that samples the zone more coarsely (one special wavevector, in a supercell of 48 atoms) gives a mean coefficient of 10.5 × 10⁻⁶/K and a mean Grüneisen parameter of 1.67. Along an axis the two sets' coefficients differ by up to 0.7 × 10⁻⁶/K. Both sets were chosen by the learned potentials PET-OMAD and PET-MAD, which give 11.1 and 11.0 × 10⁻⁶/K for the mean coefficient, on structures that the potentials relaxed and DFT didn't.", "In the coarser set of wavevectors, the Grüneisen parameters of the groups of modes differ by up to 0.08, and their mean frequencies by up to 2%.", "No mode at these wavevectors has a negative Grüneisen parameter.", "In DFT the crystal has no imaginary mode at the wavevectors that were calculated for these numbers, near the volume that zero-point motion gives it. It is stable throughout the zone in the learned potentials PET-OMAD, PET-MAD and PET-OMat, on structures that the potentials relaxed and DFT didn't.", "A separate calculation of its harmonic spectrum, by frozen waves, found no imaginary mode at its own wavevectors."]}, "run_times": {"this_property": ["The learned potential PET-OMAD, relaxation, and quasi-harmonic phonons in supercells (24-atom unit cell): 3.7 min on 4 vCPUs (AMD EPYC).", "The learned potential PET-MAD, relaxation, and quasi-harmonic phonons in supercells (24-atom unit cell): 6.7 min on 4 vCPUs (AMD EPYC).", "The learned potential PET-OMat, relaxation, and quasi-harmonic phonons in supercells (24-atom unit cell): 6.4 min on 4 vCPUs (AMD EPYC).", "r²SCAN single point, 26 runs (24 atoms, 81 k-points): 12 to 23 s each on 4 vCPUs (AMD EPYC), summing to 7.8 min.", "r²SCAN single point, 132 runs (48 atoms, 16 k-points): 15 to 29 s each on 16 vCPUs, summing to 44 min.", "Together these used 13 vCPU-hours."]}}